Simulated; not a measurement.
{"formula": "SrPd2F6", "space_group": "C2/m", "property": "effective masses", "method": {"name": "r²SCAN+rVV10 without spin–orbit coupling or phonons, as the bare bands' conductivity masses, averaged over each edge's carriers at 300 K", "program": "The DFT code and BoltzTraP2 26.3.1"}, "notes": ["The layers lie in the ab plane.", "A carrier's mass is the harmonic mean over directions.", "The distance to the next band is the least at one k-point, among the states within 0.1 eV of the edge.", "Values are capped at 50 mₑ. A heavier mass is only rough, and the interpolation's noise can make it far too light.", "Coordinates of k are in the reciprocal axes of the conventional cell."], "caution": "Some of these results are doubtful; see the notes after them.", "values": {"electron_mass_mₑ": 0.81, "electron_masses_by_direction_mₑ": {"along b": 0.31, "at 2° from the normal to the ab plane": 3.4, "at 2° from a": 5.8}, "electron_mass_within_layers_mₑ": 0.58, "electron_density_of_states_mass_mₑ": 1.7, "effective_density_of_conduction_states_at_300_K_per_cm3": 5.5e+19, "conduction_bottom_at": "Γ", "distance_to_the_next_conduction_band_eV": 0.46, "hole_mass_mₑ": 8.0, "hole_masses_by_direction_mₑ": {"along b": 3.6, "along c": 10, "normal to the bc plane": "over 50"}, "hole_mass_within_layers_mₑ": 7.2, "hole_density_of_states_mass_mₑ": 21, "effective_density_of_valence_states_at_300_K_per_cm3": 2.4e+21, "valence_top_at": "near k = (0.28, 0.24, 0.45)", "distance_to_the_next_valence_band_eV": 0.0}, "structure": {"cell": {"a": 12.761, "b": 4.03, "c": 5.48, "beta": 94.3}, "sites": [["Sr", "2a", 0, 0, 0], ["Pd", "4i", 0.2814, 0, 0.738], ["F", "4i", 0.1292, 0, 0.7015], ["F", "4i", 0.2056, 0, 0.216], ["F", "4i", 0.4358, 0, 0.781]], "relaxed_in": "r²SCAN+rVV10", "starting_structure": "a calculated one from the Alexandria database"}, "ground_state": {"method": "r²SCAN+rVV10", "program": "dft", "energy_above_hull_meV_per_atom": 137, "magnetic_order": "none"}, "notes_on_the_results": {"notes": ["Holes, whose edge lies at a point near k = (0.28, 0.24, 0.45): 3.62 mₑ along b, 10.5 along c and 410 normal to the bc plane, with a harmonic mean of 8.02. Within the layers the mass runs from 3.62 mₑ along b to 340 along a, with a harmonic mean of 7.15, or 6.74 with the heavier counted as 50. Their density-of-states mass, with all bands and valleys, is 21.2 mₑ. At the edge's own wavevector, the next band lies 0.08 eV lower. Among the states within 0.1 eV of the edge, that vertical distance falls to zero.", "The gap of these bands, 0.59 eV, is well under HSE06's with spin–orbit coupling, 2.31, so their edges may be other states than the real ones, or have other shapes.", "The remaining notes are on the crystal's structure and ground state.", "In our tests on compounds of Rh, Ir, Pd, Pt or Au with oxygen or a halogen, so narrow a gap in r²SCAN+rVV10 was typically 45 to 65% narrower than HSE06's, which may itself be too wide."], "on_the_method": {"known_error": "We have no test on bands as narrow as its holes', whose masses depend strongly on the functional, and whose real carriers often hop as small polarons."}}, "run_times": {"this_property": ["r²SCAN+rVV10 single point with band energies, 5 runs (9 atoms, 162 k-points): from 6 s (bands at 257 k-points) to 9 s (bands at 320 k-points) on 16 vCPUs (AMD EPYC), summing to 37 s.", "r²SCAN+rVV10 single point with band energies (9 atoms, 162 k-points, bands at 1 k-point): 9 s on 4 vCPUs (AMD EPYC).", "BoltzTraP2, band interpolation and Boltzmann transport (9 atoms, 8 bands, 627 irreducible k-points): 11 s on 4 vCPUs (AMD EPYC).", "Together these used 11 vCPU-minutes."]}}